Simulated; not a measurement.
{"material": "amorphous SiO₂/largely crystalline HfO₂ with an oxide layer of 50% Gd and 50% Sm", "family": "dipole layers between amorphous silica and largely crystalline hafnia", "design": {"dopant": "Sm", "codopant": "Gd", "share": 50}, "added_cations_1e14_per_cm2": {"Gd": 3.63, "Sm": 3.63}, "method": "Learned potentials made this structure. NEP89 quenched the two films, and PET-MAD relaxed them, and then, with every mass set to 25 u, melted the middle of the stack at 5000 K, held it at 3200 K for 4.5 ps, cooled it to 1400 K in 9 ps and then to 100 K, and relaxed it. r²SCAN in VASP at 420 eV (PAW, Γ point, dipole correction) then relaxed it for up to 12 steps, towards 0.12 eV/Å. Atoms tagged 0 stayed where the potentials put them, and those tagged 2 moved as one body. A threshold shift is the vacuum step of a blank, which is the same stack with a layer of HfO₂, less this stack's. The learned potential is poor for open 4f shells, so it melted Y in place of Gd, and only the DFT relaxation tells the two apart. There Gd is trivalent, with its 4f electrons held in the core, so their levels are left out of the gap. The learned potential is poor for open 4f shells, so it melted Y in place of Sm, and only the DFT relaxation tells the two apart. There Sm is trivalent, with its 4f electrons held in the core, so their levels are left out of the gap. Our DFT code has no PAW file of Eu, Gd or Yb with 4f in the core, so VASP calculated these cells. The undoped ones are our DFT code's.", "check_against_measurements": "This method missed its check: for six elements, differences between mean shifts were 0.32 V off, where 0.25 was allowed and predicting no change gives 0.44. That supports a large change's direction, and not its size. The other quantities are unchecked. Measured with Gd alone, in other stacks: about −0.35 V from a cap of unknown dose, though +0.11 V without the gate's silicon overlayer (Caraveo-Frescas et al., Applied Physics Letters, 2012). No measured shift was compared for Sm.", "limits": "There is no silicon channel, gate metal or fixed charge, and the layer was put at the interface by hand. The potentials have no explicit long-range electrostatics. PET-MAD's energies favour large dipoles more than r²SCAN's do, so it probably exaggerates differences between layers. The slab's free faces can set its gap. The melt's height is fixed by an assumed volume for each oxide, which the added thickness mostly repeats.", "note": "This is one small glass. Its step scatters from glass to glass by 0.6 to 1.2 V, depending on the layer, so only the mean of many is a prediction. A state's shares are of its weight inside VASP's PAW spheres, and another division would give other shares.", "caution": "Some of these results are doubtful; see the notes after them.", "zero_of_the_shifts": "The blank only adds HfO₂ to HfO₂, which should shift nothing, yet its vacuum step lies 0.26 ± 0.05 V from that of the stack with no layer, for an unknown cause. So the zero of these shifts is unsure by about that much, and those from the blank were mostly more negative than the measured ones.", "threshold_shift_of_all_cells_V": {"mean": -0.564, "standard_error": 0.083, "cells": 127, "mean_from_the_stack_with_no_layer": -0.296}, "r2SCAN": {"vacuum_step_hafnia_less_silica_eV": -0.566, "slab_gap_eV": 4.124, "highest_filled_state_shares": {"Si": 0.0, "O": 0.88, "Hf": 0.03, "Sm": 0.06, "Gd": 0.04}, "lowest_empty_state_shares": {"Si": 0.0, "O": 0.15, "Hf": 0.83, "Sm": 0.01, "Gd": 0.0}, "threshold_shift_V": 0.169, "largest_force_left_eV_per_angstrom": 0.368, "dopants": {"Gd": {"effective_coordination_number": 5.34, "oxygen_bond_angstrom": 2.306, "share_of_its_oxygens_on_Si": 0.55, "share_of_its_oxygens_on_Hf": 0.45}, "Sm": {"effective_coordination_number": 5.39, "oxygen_bond_angstrom": 2.333, "share_of_its_oxygens_on_Si": 0.45, "share_of_its_oxygens_on_Hf": 0.5}}, "Si_O_Si_bridges": 39, "oxygens_on_one_Si": 18, "O_O_bonds": 0}, "structure_from_the_learned_potentials": {"cell_angstrom": [10.5, 10.5, 30.0], "elements": "Si O O Si Si Si Si O O Si Si O Si O O O O O O Si O O Si O O O O Si O Si O Si O O O O O O Si O O O Si O Si O Si Si O Si O Si Si O O Si O O O O O O O Si O Si O O O O O O O O O O Hf O O O O O O Hf Hf O Hf Hf Hf Hf O Hf O O Hf Hf Hf O O O O O O Hf Hf O O O O O O O Hf O O Hf O O O O O Hf O Hf O O O O O O O Hf O Hf O Hf Hf O O O Hf O Hf Hf O Sm O Sm Gd O O O Sm O Gd Gd O O O O Sm O O Gd", "tags": "11100111110010101000110110011010100010101011100001110010100110110111010111121121121111111211121121112122112111212211122121112212122112112111221111111111111111111111", "positions_angstrom": [[5.285, 8.15, 17.732], [4.302, 4.616, 10.63], [7.031, 6.939, 15.066], [3.596, 3.694, 6.591], [5.059, 10.08, 8.411], [7.551, 3.596, 12.281], [3.14, 5.225, 11.647], [9.257, 9.315, 14.97], [1.043, 6.237, 17.739], [10.009, 9.588, 11.121], [6.963, 6.134, 8.178], [6.933, 4.547, 8.469], [8.245, 0.825, 13.033], [4.485, 0.013, 5.201], [6.255, 3.911, 13.249], [4.47, 0.942, 7.715], [3.793, 7.543, 18.048], [0.477, 1.61, 7.858], [4.698, 9.013, 7.263], [1.615, 8.083, 7.05], [3.6, 6.599, 12.388], [10.212, 5.788, 9.33], [4.222, 6.594, 6.544], [0.475, 3.985, 14.346], [7.722, 4.014, 10.73], [10.227, 4.294, 7.2], [6.672, 10.283, 8.578], [3.796, 0.679, 10.919], [7.12, 10.152, 13.334], [5.058, 1.201, 6.198], [0.164, 4.124, 11.464], [3.952, 9.093, 5.799], [10.054, 10.403, 9.709], [4.401, 7.62, 5.263], [2.312, 8.982, 5.841], [0.42, 6.954, 6.977], [2.615, 0.404, 11.98], [8.428, 6.353, 7.476], [4.332, 3.316, 9.659], [5.656, 6.439, 7.286], [0.793, 8.883, 11.715], [4.059, 3.789, 8.139], [5.806, 9.777, 12.405], [3.421, 2.1, 10.237], [7.196, 3.273, 9.377], [4.502, 2.638, 5.747], [7.608, 0.792, 7.679], [0.862, 3.185, 7.675], [8.03, 2.126, 8.55], [7.355, 7.771, 10.926], [8.861, 8.393, 11.044], [0.776, 4.869, 10.147], [9.959, 5.845, 7.716], [2.048, 3.235, 6.575], [0.563, 1.482, 14.728], [10.395, 0.1, 8.112], [6.986, 7.019, 9.546], [1.39, 3.783, 9.102], [3.802, 5.15, 5.943], [4.157, 10.03, 9.78], [5.119, 0.661, 11.915], [8.996, 0.065, 7.249], [0.146, 6.229, 13.209], [3.83, 4.35, 15.914], [0.916, 9.347, 7.851], [10.346, 4.672, 12.972], [5.785, 2.598, 9.726], [2.692, 4.03, 12.615], [6.688, 1.162, 6.362], [1.974, 5.789, 10.651], [2.917, 7.122, 7.459], [7.197, 6.893, 12.286], [3.547, 10.407, 20.59], [10.474, 5.142, 19.872], [9.512, 2.425, 19.872], [6.986, 0.149, 24.799], [6.227, 3.057, 15.144], [4.194, 2.006, 17.946], [8.916, 5.926, 23.159], [6.466, 1.709, 19.987], [5.303, 4.243, 16.695], [10.18, 3.885, 22.418], [9.546, 6.447, 15.702], [9.853, 0.531, 18.736], [10.297, 7.305, 18.827], [4.269, 4.914, 19.831], [2.707, 1.374, 19.182], [5.662, 6.446, 20.122], [0.367, 2.255, 21.447], [5.514, 5.726, 23.669], [9.441, 7.379, 20.947], [5.82, 2.188, 21.884], [5.56, 9.057, 16.435], [3.827, 9.317, 23.627], [6.967, 10.099, 19.975], [0.069, 5.829, 21.86], [7.853, 7.504, 22.453], [4.211, 2.428, 20.574], [6.812, 4.671, 19.896], [5.331, 9.21, 19.015], [6.899, 4.727, 24.643], [4.017, 2.979, 14.997], [0.619, 7.427, 22.923], [5.746, 9.768, 23.609], [1.148, 4.148, 18.311], [6.848, 8.161, 20.776], [7.66, 2.592, 22.71], [6.408, 6.017, 21.945], [9.514, 1.054, 16.78], [1.238, 8.145, 20.154], [2.238, 2.389, 22.544], [0.992, 0.566, 20.309], [2.991, 0.461, 22.372], [6.312, 7.796, 23.779], [2.742, 10.153, 18.058], [7.874, 5.85, 16.462], [10.387, 9.157, 17.936], [6.632, 0.181, 21.992], [4.872, 4.013, 22.646], [1.505, 8.149, 14.831], [3.76, 6.457, 24.171], [3.227, 4.053, 21.457], [7.821, 10.431, 18.224], [3.087, 8.682, 19.537], [8.795, 9.183, 23.07], [10.139, 0.717, 22.514], [1.82, 3.264, 20.092], [9.151, 2.313, 24.749], [6.262, 6.886, 18.06], [2.087, 5.552, 22.137], [4.707, 1.203, 23.196], [8.593, 4.113, 19.091], [8.319, 1.615, 14.474], [8.429, 0.842, 23.63], [3.9, 7.516, 21.136], [10.433, 9.217, 21.726], [8.553, 3.968, 23.844], [9.93, 3.877, 17.363], [9.024, 10.01, 20.348], [7.324, 3.168, 17.924], [2.71, 7.584, 22.927], [1.705, 9.516, 22.675], [5.543, 3.246, 18.84], [9.738, 2.679, 15.588], [2.774, 0.107, 14.773], [2.323, 2.082, 13.597], [1.195, 1.983, 18.001], [0.693, 9.991, 15.778], [5.386, 6.609, 13.621], [8.764, 4.3, 13.085], [2.473, 4.281, 16.785], [6.332, 9.021, 11.076], [8.938, 7.531, 13.818], [7.645, 1.98, 12.098], [1.276, 6.116, 15.4], [2.514, 8.79, 12.994], [7.936, 4.02, 15.586], [8.675, 6.108, 18.339], [3.757, 5.72, 15.075], [6.036, 1.216, 15.688], [4.145, 0.345, 16.349], [9.492, 0.162, 12.28], [4.854, 8.807, 13.272], [7.666, 10.285, 16.049]]}, "structure_after_r2SCAN": {"cell_angstrom": [10.5, 10.5, 30.0], "elements": "Si O O Si Si Si Si O O Si Si O Si O O O O O O Si O O Si O O O O Si O Si O Si O O O O O O Si O O O Si O Si O Si Si O Si O Si Si O O Si O O O O O O O Si O Si O O O O O O O O O O Hf O O O O O O Hf Hf O Hf Hf Hf Hf O Hf O O Hf Hf Hf O O O O O O Hf Hf O O O O O O O Hf O O Hf O O O O O Hf O Hf O O O O O O O Hf O Hf O Hf Hf O O O Hf O Hf Hf O Sm O Sm Gd O O O Sm O Gd Gd O O O O Sm O O Gd", "tags": "11100111110010101000110110011010100010101011100001110010100110110111010111121121121111111211121121112122112111212211122121112212122112112111221111111111111111111111", "positions_angstrom": [[5.485, 7.385, 17.507], [4.29, 4.531, 10.67], [7.5, 6.851, 14.991], [3.596, 3.694, 6.591], [5.059, 10.08, 8.411], [7.677, 3.615, 12.294], [3.211, 5.188, 11.732], [9.585, 9.028, 14.661], [1.397, 5.568, 17.662], [10.007, 9.476, 11.087], [6.963, 6.134, 8.178], [6.933, 4.547, 8.469], [8.377, 0.752, 12.906], [4.485, 0.013, 5.201], [6.467, 3.693, 13.378], [4.47, 0.942, 7.715], [4.108, 6.647, 18.025], [0.477, 1.61, 7.858], [4.698, 9.013, 7.263], [1.615, 8.083, 7.05], [3.776, 6.53, 12.453], [10.26, 5.8, 9.337], [4.222, 6.594, 6.544], [0.456, 3.495, 14.185], [7.688, 4.036, 10.731], [10.227, 4.294, 7.2], [6.672, 10.283, 8.578], [3.732, 0.602, 10.848], [7.211, 10.124, 13.093], [5.058, 1.201, 6.198], [0.22, 3.944, 11.368], [3.952, 9.093, 5.799], [10.093, 10.329, 9.703], [4.401, 7.62, 5.263], [2.312, 8.982, 5.841], [0.42, 6.954, 6.977], [2.51, 0.21, 11.799], [8.428, 6.353, 7.476], [4.321, 3.277, 9.653], [5.656, 6.439, 7.286], [0.645, 8.568, 11.74], [4.059, 3.789, 8.139], [5.796, 9.766, 12.359], [3.395, 2.06, 10.228], [7.187, 3.274, 9.381], [4.502, 2.638, 5.747], [7.608, 0.792, 7.679], [0.862, 3.185, 7.675], [8.03, 2.126, 8.55], [7.25, 7.732, 10.928], [8.736, 8.415, 11.009], [0.818, 4.859, 10.152], [9.959, 5.845, 7.716], [2.048, 3.235, 6.575], [0.719, 1.086, 14.706], [10.395, 0.1, 8.112], [6.953, 7.006, 9.529], [1.39, 3.783, 9.102], [3.802, 5.15, 5.943], [4.122, 9.974, 9.729], [5.028, 0.626, 11.894], [8.996, 0.065, 7.249], [0.565, 5.89, 13.193], [4.137, 3.845, 15.832], [0.916, 9.347, 7.851], [10.516, 4.407, 12.915], [5.781, 2.568, 9.713], [2.704, 4.067, 12.767], [6.688, 1.162, 6.362], [2.014, 5.748, 10.739], [2.917, 7.122, 7.459], [7.146, 6.843, 12.272], [3.789, 9.633, 20.363], [10.749, 4.386, 19.686], [9.763, 1.7, 19.67], [7.258, -0.652, 24.572], [6.528, 2.593, 15.146], [4.446, 1.265, 17.754], [9.188, 5.125, 22.932], [6.739, 0.896, 19.778], [5.511, 3.597, 16.738], [10.452, 3.084, 22.19], [9.966, 6.163, 15.666], [9.989, -0.228, 18.609], [10.572, 6.597, 18.657], [4.528, 4.127, 19.663], [2.955, 0.619, 18.926], [5.907, 5.657, 19.889], [0.64, 1.468, 21.223], [5.785, 4.925, 23.441], [9.705, 6.608, 20.754], [6.09, 1.384, 21.663], [5.516, 8.136, 16.069], [4.098, 8.516, 23.4], [7.183, 9.294, 19.761], [0.344, 5.028, 21.651], [8.124, 6.703, 22.226], [4.489, 1.636, 20.373], [7.081, 3.936, 19.599], [5.555, 8.538, 18.696], [7.17, 3.926, 24.415], [4.384, 2.582, 14.802], [0.89, 6.626, 22.696], [6.018, 8.967, 23.381], [1.492, 3.479, 18.151], [7.069, 7.367, 20.543], [7.932, 1.791, 22.482], [6.652, 5.228, 21.703], [9.639, 0.487, 16.711], [1.492, 7.418, 19.979], [2.51, 1.588, 22.316], [1.217, -0.161, 20.035], [3.262, -0.34, 22.144], [6.583, 6.995, 23.552], [2.97, 9.371, 17.841], [8.252, 5.571, 16.299], [10.628, 8.477, 17.821], [6.903, -0.62, 21.764], [5.144, 3.212, 22.418], [1.972, 7.751, 14.783], [4.031, 5.656, 23.944], [3.5, 3.242, 21.261], [8.053, 9.535, 18.014], [3.322, 7.926, 19.346], [9.066, 8.382, 22.843], [10.41, -0.084, 22.287], [2.093, 2.494, 19.887], [9.422, 1.512, 24.521], [6.6, 6.238, 17.788], [2.358, 4.751, 21.909], [4.978, 0.402, 22.968], [8.866, 3.372, 18.818], [8.43, 1.378, 14.416], [8.7, 0.041, 23.402], [4.154, 6.766, 20.927], [10.696, 8.424, 21.54], [8.824, 3.168, 23.617], [10.257, 3.265, 17.26], [9.227, 9.252, 20.195], [7.598, 2.336, 17.696], [2.981, 6.784, 22.699], [1.976, 8.715, 22.448], [5.818, 2.462, 18.636], [9.904, 2.18, 15.572], [2.866, -0.213, 14.502], [2.418, 1.868, 13.517], [1.552, 1.315, 17.709], [0.982, 9.569, 15.761], [5.512, 6.703, 13.94], [8.876, 4.495, 12.984], [2.691, 3.648, 16.522], [6.161, 8.931, 11.027], [9.263, 7.225, 13.487], [7.939, 2.014, 12.038], [1.658, 5.688, 15.268], [2.58, 8.55, 12.832], [8.178, 3.725, 15.573], [8.968, 5.426, 18.188], [4.163, 5.317, 15.181], [6.292, 0.696, 15.589], [4.376, -0.34, 16.018], [9.657, 0.117, 12.217], [4.95, 8.862, 13.384], [7.891, 9.657, 15.842]]}, "notes_on_the_results": {"known_limit": "Where our DFT code holds a lanthanide's 4f shell in the core, it uses pslibrary's PAW files with an added f projector. That projector was set by agreement with VASP, so a repeat in VASP isn't wholly independent. "}, "run_times": ["melt and quench of 2 cells with the learned potential PET-MAD, 64 runs (164 atoms): 3,923 to 6,856 s each on 4 vCPUs (AMD EPYC).", "r²SCAN relaxation in VASP, 127 runs (164 atoms): 1,276 to 7,498 s each on 16 vCPUs (AMD EPYC, Intel Xeon).", "HSE06 single point in VASP, 4 runs (164 atoms): 1,474 to 2,266 s each on 16 vCPUs (AMD EPYC)."]}